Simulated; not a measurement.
{"formula": "In2AlSbSe6", "space_group": "C2/c", "property": "one free layer's structure and bands, and the energy to peel it off the crystal", "method": {"name": "r²SCAN+rVV10, with HSE06 for the gap that is marked so", "program": "dft", "known_error": "In our tests its exfoliation energies lay within the wide scatter of measurements for three crystals and 35% under the one measurement for a fourth, the gaps of 11 monolayers were on average a fifth narrower than tunnelling spectra give on a substrate (which itself narrows them), and the ionisation energies of three dichalcogenides were within 0.15 eV of the usual values on a substrate, so that with the narrow gaps their affinities came out 0.4 to 0.6 eV too large, while wide-gap BN's ionisation energy was 1.5 eV too small. Those tests were all without HSE06."}, "notes": ["X lies along the layer's a, and Y along its b.", "The layer's other figures leave out spin–orbit coupling.", "The layer was relaxed with about 14 Å of vacuum between its images, keeping its symmetry, and wasn't tested for distortions or unstable vibrations. Its cell is converged to about 0.3% by its stress, with any steps made between relaxations in fixed cells.", "The space group and the ground state are the bulk crystal's, as are the sizes of the errors in the later notes, though their warnings about the method hold for the layer too.", "The remaining notes are on the crystal's structure and ground state.", "The gap in r²SCAN+rVV10 is typically 20 to 30% too narrow, by our tests."], "caution": "Some of these results are doubtful; see the notes after them.", "values": {"exfoliation_energy_meV_per_Å2": 13.3, "exfoliation_energy_meV_per_atom": 63, "exfoliation_energy_from_a_better_stacking_meV_per_Å2": 14.1, "layer_band_gap_eV": 1.83, "layer_gap_is_direct": null, "layer_least_direct_gap_eV": 1.91, "layer_least_direct_gap_at": "Γ", "layer_band_gap_hse06_eV": 2.26, "layer_band_gap_with_spin_orbit_eV": 1.79, "layer_ionisation_energy_eV": 5.92, "layer_electron_affinity_eV": 4.09, "layer_magnetic_order": "none", "layer_thickness_between_outermost_nuclei_Å": 3.46, "layer_strain_when_freed_percent": {"least": 0.2, "greatest": 0.4}, "layer_spacing_in_the_crystal_Å": 6.28, "shortest_contact_between_layers_Å": 3.68}, "structure": {"free_layer": {"layer_group_in_its_standard_setting": "p2/b11", "cell": {"a": 7.036, "b": 13.659, "gamma": 90.0}, "columns": ["element", "x", "y", "height_Å"], "atoms": [["In", 0.4481, 0.5953, -1.012], ["In", 0.9481, 0.4047, -1.012], ["In", 0.0519, 0.5953, 1.012], ["In", 0.5519, 0.4047, 1.012], ["Al", 0.25, 0.1714, 0.0], ["Al", 0.75, 0.8286, 0.0], ["Sb", 0.25, 0.9234, 0.0], ["Sb", 0.75, 0.0766, 0.0], ["Se", 0.0618, 0.2393, -1.728], ["Se", 0.5618, 0.7607, -1.728], ["Se", 0.0816, 0.5778, -1.648], ["Se", 0.5816, 0.4222, -1.648], ["Se", 0.4059, 0.0578, -1.545], ["Se", 0.9059, 0.9422, -1.545], ["Se", 0.0941, 0.0578, 1.545], ["Se", 0.5941, 0.9422, 1.545], ["Se", 0.4184, 0.5778, 1.648], ["Se", 0.9184, 0.4222, 1.648], ["Se", 0.4382, 0.2393, 1.728], ["Se", 0.9382, 0.7607, 1.728]], "relaxed_in": "r²SCAN+rVV10"}, "bulk_crystal": {"cell": {"a": 13.635, "b": 13.638, "c": 7.007, "beta": 112.85}, "sites": [["In", "8f", 0.0867, 0.0935, 0.1236], ["Al", "4e", 0, 0.6721, 0.25], ["Sb", "4e", 0, 0.4201, 0.25], ["Se", "8f", 0.1235, 0.4399, 0.6858], ["Se", "8f", 0.1279, 0.0813, 0.5261], ["Se", "8f", 0.1307, 0.2669, 0.0631]], "relaxed_in": "r²SCAN+rVV10", "starting_structure": "a calculated one from the Alexandria database"}}, "ground_state": {"method": "r²SCAN+rVV10", "program": "dft", "energy_above_hull_meV_per_atom": 85, "magnetic_order": "none"}, "notes_on_the_results": {"notes": ["By an estimate from runs of rigid layers, the crystal would gain 0.8 meV/Å² by sliding its layers to another stacking.", "The layer's gap comes out indirect, with its valence top at Y and its conduction bottom at Γ, but by under 0.1 eV, too little for the method to settle.", "In HSE06, by the DFT code, at the same positions and without spin–orbit coupling, the layer's gap is 2.26 eV, direct or nearly so. The crystal's gap in HSE06 is 1.86 eV.", "In the DFT code's r²SCAN+rVV10, the layer's gap is 1.79 eV with spin–orbit coupling and 1.83 eV without.", "The shortest contact between the crystal's layers is In–Se, which may be partly a chemical bond, unlike those in the van der Waals crystals of our tests."]}, "run_times": {"this_property": ["r²SCAN+rVV10 single point, 12 runs (20 atoms, 40 k-points): 8 to 17 s each on 16 vCPUs, summing to 2.4 min.", "r²SCAN+rVV10 single point, 3 runs (20 atoms, cell with vacuum): from 34 s (4 k-points) to 80 s (8 k-points) on 4 vCPUs, summing to 2.5 min.", "r²SCAN+rVV10 relaxation in a fixed cell, 4 runs (20 atoms, 8 k-points, cell with vacuum): from 26 s (6 steps) to 40 s (7 steps) on 16 vCPUs, summing to 2.0 min.", "r²SCAN+rVV10 single point with band energies, 4 runs (20 atoms, cell with vacuum): from 40 s (6 k-points, bands at 38 k-points) to 60 s (8 k-points, bands at 52 k-points) on 16 vCPUs (AMD EPYC), summing to 3.2 min.", "HSE06 single point with band energies, 2 runs (20 atoms, bands at 2 k-points): 44 s (4 k-points, cell with vacuum) and 50 s (24 k-points) on 32 vCPUs (Intel Xeon).", "r²SCAN+rVV10+SOC single point with band energies (20 atoms, 4 k-points, bands at 11 k-points, cell with vacuum): 45 s on 16 vCPUs (AMD EPYC).", "Together these used 3.2 vCPU-hours."]}}